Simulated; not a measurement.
{"formula": "MnRhAl2", "space_group": "P4/mmm", "property": "Bader charges", "method": {"name": "r²SCAN, with Bader's analysis of the density", "program": "our DFT code", "known_error": "In our tests on over 100 crystals, our DFT code's and VASP's mean charges of an element differed by 0.01 e in the median, and by about 0.3 e at most, in perchlorates, where our DFT code's match a calculation with all the electrons."}, "notes": ["A Bader charge is not an oxidation state: in a salt it's usually smaller, and in an alloy it also counts how the atoms share the space.", "Our own script averages the atoms' charges, and gives any maximum of the density on a bond between two like atoms of a non-metal or metalloid to those atoms.", "Electrons between the atoms, as in an electride, count as an atom's unless the density has a maximum there.", "The remaining notes are on the crystal's structure and ground state.", "r²SCAN can give a metal moments that are too large, or that the real one lacks, and can choose the wrong order."], "structure": {"cell": {"a": 2.895, "c": 6.402}, "sites": [["Mn", "1a", 0, 0, 0], ["Rh", "1b", 0, 0, 0.5], ["Al", "2h", 0.5, 0.5, 0.2592]], "relaxed_in": "r²SCAN", "starting_structure": "a calculated one, made by putting other elements into a structure from the Materials Project or the Crystallography Open Database and relaxing it with the learned potential PET-OMat"}, "values": {"mean_charges_e": {"Mn": -0.68, "Rh": -2.32, "Al": 1.5}, "mean_basin_volumes_Å3": {"Mn": 16.3, "Rh": 22.1, "Al": 7.6}}, "ground_state": {"method": "r²SCAN", "program": "our DFT code", "energy_above_hull_meV_per_atom": 35, "magnetic_order": "ferromagnetic"}, "run_times": {"this_property": ["Our DFT code, r²SCAN single point with Bader charges (4 atoms, 4,096 k-points, spin-polarised): 44 s on 4 vCPUs (AMD EPYC)."]}}